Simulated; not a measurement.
{"formula": "SrAgHg2F8", "space_group": "I-4m2", "property": "refractive index and optical absorption", "method": {"name": "r²SCAN by independent particles, moved to HSE06's gap, without excitons, local fields, phonons or spin–orbit coupling", "program": "dft", "known_error": "Our tests don't cover a spectrum that fails its checks."}, "notes": ["Optical spectrum by independent particles, in the DFT code with r²SCAN, without excitons, local fields, phonons or spin–orbit coupling. Every transition is moved up by 1.56 eV, which makes the least direct gap 1.67 eV, as in HSE06. That is also its band gap.", "Coordinates of k are in the reciprocal axes of the conventional cell.", "The remaining notes are on the crystal's structure and ground state.", "With spin–orbit coupling a gap in r²SCAN is usually too narrow, so it needn't be nearer the real one than the gap without.", "r²SCAN can choose the wrong magnetic order, or give one to a crystal that really has none."], "caution": "Some of these results are doubtful; see the notes after them.", "structure": {"cell": {"a": 5.595, "c": 11.043}, "sites": [["Ag", "2a", 0, 0, 0], ["Sr", "2c", 0, 0.5, 0.25], ["Hg", "2b", 0, 0, 0.5], ["Hg", "2d", 0, 0.5, 0.75], ["F", "16j", 0.2422, 0.2528, 0.8787]], "relaxed_in": "r²SCAN", "starting_structure": "a calculated one from the Alexandria database"}, "values": {"refractive_index_at_589_nm": null, "onset_of_direct_absorption_at_1_per_μm_eV": null}, "ground_state": {"method": "r²SCAN", "program": "dft", "energy_above_hull_meV_per_atom": 77, "magnetic_order": "ferromagnetic", "kind_of_order_is_decided_in_this_method": false}, "notes_on_the_results": {"notes": ["The unshifted direct gap is under 0.15 eV. The dipoles grow as one over that gap, and a shift doesn't shrink them, so the absorption near the edge can be far too high. So none of the figures in these notes is given as a value.", "The transition across r²SCAN's least direct gap, at the zone-boundary point k = (0.5, 0.5, 0.5), is forbidden or nearly so: its Kane energy 2|p|²/m is under 0.01 eV. No transition at that point up to 3.0 eV higher has a mean Kane energy of 1 eV. But absorption is strong just above that gap, from transitions at other k-points, so this one doesn't describe the edge, which is given no Kane energy.", "Averaged over polarisations, absorption reaches 1 per μm (10⁴ cm⁻¹) at 1.68 eV, which is 0.01 eV above the band gap of 1.67 eV, and 10 per μm at 1.74 eV. At 589 nm (2.10 eV) it is 0.08 per μm.", "Up to 9 eV, the mean ε₂, smoothed by 0.1 eV, has 5 peaks, of which the lowest in energy and the most prominent are 1.5 at 1.8 eV, 2.3 at 2.5 eV, 1.8 at 4.3 eV and 1.4 at 7.4 eV.", "With the ions held, the mean permittivity is 3.42 in the static limit, for a long-wave index of 1.85 and a birefringence of 0.144. At 589 nm the mean refractive index is 1.98 (1.83 across c and 2.25 along c), with a birefringence of 0.426. That photon's energy lies above the direct gap, so the index there is the real part of a complex one, and can change fast with the wavelength. The mean index rises by 0.2960 from 656 to 486 nm, for an Abbe number of 3.3, which doesn't count, since the crystal absorbs at or near those wavelengths.", "Sunlight (AM1.5G) offers 23.5 mA/cm² above the band gap of 1.67 eV, of which a film 500 nm thick on a mirror, with no reflection at its front, absorbs 19.3. With only the radiative loss of a perfect absorber with that gap, the film's efficiency would be 24.2%.", "The shift exceeds the gap that it corrects, so the strength of the absorption near the edge is uncertain. In a magnet one shift for all transitions is crude, and those within an ion's own shell, which colour many such crystals, are missing. If p, d or f levels of Hg form a band edge, spin–orbit coupling mixes them, which can brighten a weak or forbidden transition, though not one that parity forbids.", "The remaining notes are on the crystal's structure and ground state.", "The magnetic order is undecided, since the lowest states are too close to rank with confidence.", "The gap depends on the order: in r²SCAN and on the same k-points, another state, with opposed spins and no net moment, has a gap that is 0.10 eV wider.", "Without a U, the gap in r²SCAN of a compound with moments on an open d shell can be several times too narrow."]}, "run_times": {"this_property": ["HSE06 single point with band energies (12 atoms, 75 k-points, bands at 6 k-points, spin-polarised): 7.6 min on 16 vCPUs (Intel Xeon).", "PBEsol+U single point, 2 runs (12 atoms, 16 k-points, spin-polarised): 7 to 8 s each on 4 vCPUs (Intel Xeon).", "PBEsol+U search for the lowest filling of the orbitals (12 atoms, 16 k-points, spin-polarised, light settings): 81 s on 4 vCPUs (Intel Xeon).", "HSE06 single point with band energies (12 atoms, 75 k-points, bands at 6 k-points, spin-polarised): 40 s on 16 vCPUs (AMD EPYC).", "r²SCAN single point with independent-particle optics (12 atoms, 256 k-points, 106 bands, k·p interpolation between the k-points, spin-polarised): 1.7 min on 4 vCPUs (Intel Xeon).", "r²SCAN single point with independent-particle optics (12 atoms, 256 k-points, 1 k-point for the optics, 20 empty bands, spin-polarised): 2.1 min on 4 vCPUs (Intel Xeon).", "Together these used 2.6 vCPU-hours."]}}